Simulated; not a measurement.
{"formula": "ZnZrN2", "space_group": "P3m1", "property": "point defect", "of": {"defect": "Li on Zn's site"}, "method": {"name": "r²SCAN supercell at one k-point, searched from several starting structures in PBEsol, corrected for its size, and set against HSE06's band edges", "program": "VASP 6.6.1, with our DFT code for the band edges and the permittivity, and pydefect 0.10.1 for the correction", "known_error": "Twenty-four acceptors' levels were 0.26 eV from measured ones on average, and mostly too deep; formation energies were 0.5 eV off for Schottky and Frenkel pairs, nearly all in halides, and a like calculation of neutral oxygen vacancies was 0.8 eV off."}, "notes": ["Charges from +1 to −1 were calculated, in a supercell of 72 atoms whose images lie 9.8 Å apart. There, at one mean-value k-point, away from Γ, VASP relaxed ten defect structures with PBEsol, and then, with r²SCAN, the best at each charge that the defect held. A relaxation stops, often at its first step in the second functional, once it is predicted to gain under 4 meV more in the first or 8 meV in the second, and that gain is counted. One that runs out of steps may have up to 50 meV left. The size correction (after Kumagai and Oba) uses a static permittivity of 14 to 48 by axis.", "The remaining notes are on the crystal's structure and ground state.", "The gap in r²SCAN is typically 20 to 30% too narrow, by our tests."], "caution": "Some of these results are doubtful; see the notes after them.", "values": {"host_band_gap_eV": 3.21, "stable_charges": [0, -1], "transition_levels": [{"charges": "0/-1", "above_valence_band_eV": 0.01, "below_conduction_band_eV": 3.2, "kind": "shallow acceptor"}], "formation_energy_with_fermi_level_at_valence_band_top_eV": {"0": 2.29, "-1": 2.3}, "formation_energy_with_fermi_level_in_mid_gap_eV": 0.69, "growth_for_these_energies": {"chemical_potentials_from_elements_at_0_K_eV": {"Li": -1.64, "Zn": 0.0}, "in_equilibrium_with": ["elemental Zn", "solid Zr₃N₄ from the Materials Project", "solid LiZr₂N₃ (structure by analogy)"]}}, "structure": {"cell": {"a": 3.279, "c": 5.274}, "sites": [["Zn", "1a", 0, 0, 0], ["Zr", "1b", "1/3", "2/3", 0.4479], ["N", "1a", 0, 0, 0.6332], ["N", "1c", "2/3", "1/3", 0.1898]], "relaxed_in": "r²SCAN", "starting_structure": "a calculated one from the Materials Project"}, "ground_state": {"method": "r²SCAN", "program": "our DFT code", "energy_above_hull_meV_per_atom": 0, "magnetic_order": "none"}, "notes_on_the_results": {"notes": ["Aligned by the mean electrostatic potential, HSE06's valence-band top lies 0.52 eV below r²SCAN's, and its conduction-band bottom 0.21 eV above r²SCAN's, whose gap is 2.48 eV with the supercell's settings. Unless it is said below, a deep level stays put while those edges move, so its depth changes by that edge's shift.", "The level (0/−1) is shallow: no deeper state of its hole was found by a search that began in PBEsol, and a hydrogen-like model with a calculated band mass of 0.65 free-electron masses binds it by under 0.01 eV.", "At a charge of −1, it has 4 N at 1.96 to 2.21 Å, where Zn had 4 N at 1.93 to 2.14 Å.", "By these energies the crystal can't form from N₂ at 1000 K and 1 bar (−1.03 eV for N), so the growth that needs the least of that gas is taken, whether or not it is the best.", "With the Fermi level at the valence-band top, the formation energy is 3.67 eV at a charge of +1. By these runs that charge is never stable, and in a larger cell the defect may not keep it.", "With the Fermi level less than 0.91 eV below the conduction-band bottom its energy is below zero, so it would form until it had pushed the Fermi level back.", "Only the nearest neighbours are listed, so longer bonds may be left out. HSE06 often makes so wide a gap too narrow, by a few tenths of an eV or, in the widest, by over 2 eV, so levels may lie further from one edge or both than is given, and one just inside the true gap may be missed. The edges' error also passes into the formation energies of charged states, and of those with a shallow or localised carrier."]}, "run_times": {"this_property": ["Our DFT code, r²SCAN single point (4 atoms, 240 k-points): 5 s on 4 vCPUs (AMD EPYC).", "Our DFT code, HSE06 single point with band energies, 2 runs (4 atoms, 240 k-points): 15 s (bands at 1 k-point) and 16 s (bands at 2 k-points) on 16 vCPUs (AMD EPYC).", "Our DFT code, r²SCAN single point with band energies (4 atoms, 450 k-points, bands at 4 k-points): 5 s on 4 vCPUs (AMD EPYC).", "Our DFT code, r²SCAN DFPT Γ-point phonons, permittivity and Born charges with their ground state (4 atoms, 240 k-points, further k-points of its own for the field's response): 20 s on 4 vCPUs (AMD EPYC).", "pydefect, finite-size charge corrections, 10 runs: 2 to 4 s each on 4 vCPUs (AMD EPYC), summing to 29 s.", "Its runs, timed or not, include those on the perfect crystal, and any on an element, but not those behind its hull of competing phases."]}}